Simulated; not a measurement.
{"formula": "ZrNiSb", "space_group": "F-43m", "property": "Mössbauer parameters", "of": {"nucleus": "121Sb"}, "method": {"name": "r²SCAN", "program": "dft", "known_error": "In our tests its isomer shifts missed 16 measured ones by 0.5 mm/s on average, and its quadrupole couplings missed 83 measured ones of various elements, three of them Sb's, by 10% in the median."}, "notes": ["The parameters are for atoms at rest. Velocities are for the γ ray of 37.13 keV.", "The isomer shift is against InSb, from the density at the nucleus by a straight line that is fitted to the measured shifts of 16 sites. In our tests that line put InSb itself at +0.47 mm/s, and not at zero. How well it ranks similar crystals hasn't been tested.", "The values leave out spin–orbit coupling."], "values": {"sites": {"Sb": {"isomer_shift_mm_per_s": 2.79, "quadrupole_coupling_mm_per_s": 0}}}, "structure": {"cell": {"a": 6.114}, "sites": [["Zr", "4a", 0, 0, 0], ["Ni", "4c", 0.25, 0.25, 0.25], ["Sb", "4b", 0.5, 0.5, 0.5]], "relaxed_in": "r²SCAN", "starting_structure": "a calculated one from the Open Quantum Materials Database"}, "ground_state": {"method": "r²SCAN", "program": "dft", "energy_above_hull_meV_per_atom": 37, "magnetic_order": "none"}, "notes_on_the_results": {"notes": ["By Löwdin's projections, Sb's valence shell holds 1.51 s and 3.83 p electrons. These counts move charge from anions to cations, so they compare only between sites with like neighbours, and to about 0.03 electron. In a few test crystals an s electron was worth about −19 mm/s of shift, and a p electron +1."]}, "run_times": {"this_property": ["r²SCAN single point with electric field gradients, 2 runs (3 atoms): 21 s (19×19×19 k-mesh) and 68 s (26×26×26 k-mesh) on 4 vCPUs (Intel Xeon).", "r²SCAN single point (3 atoms, 15×15×15 k-mesh): 24 s on 4 vCPUs (Intel Xeon).", "Together these used 7.5 vCPU-minutes."]}}